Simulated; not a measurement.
{"formula": "Sr11In3Al4", "space_group": "Fm-3m", "property": "vacancy", "of": {"defect": "Al vacancy", "charge": 0}, "method": {"name": "r²SCAN supercell, relaxed in a fixed cell", "program": "dft", "known_error": "In 25 pure metals the vacancy's energy was 0.3 eV from the measured one on average and up to 1.1 eV off; no alloy or metallic compound was checked, and of magnetic compounds only two oxides, whose O vacancies were 0.3 and 0.9 eV too high."}, "notes": ["It is in an antiferromagnetic supercell of 72 atoms that repeats every 12.4 Å.", "In the compound the chemical potential of Al is at most its element's, and wherever it is lower, the vacancy costs less by as much."], "caution": "The crystal's structure or ground state is in some doubt; see the notes after the results.", "structure": {"cell": {"a": 17.556}, "sites": [["Sr", "4a", 0, 0, 0], ["Sr", "4b", 0.5, 0.5, 0.5], ["Sr", "32f", 0.3689, 0.3689, 0.3689], ["Sr", "48h", 0, 0.1687, 0.1687], ["In", "24e", 0.2808, 0, 0], ["Al", "32f", 0.1952, 0.1952, 0.1952]], "relaxed_in": "r²SCAN", "starting_structure": "a calculated one from the Materials Project"}, "values": {"formation_energy_with_its_atom_put_in_its_element_eV": 1.33, "the_same_with_no_atom_moved_eV": 1.43, "element_as": "fcc Al (space group Fm-3m)", "change_of_net_moment_muB": 1.3}, "ground_state": {"method": "r²SCAN", "program": "dft", "energy_above_hull_meV_per_atom": 4, "magnetic_order": "antiferromagnetic"}, "notes_on_the_results": {"notes": ["Relaxing moves the nearest atoms: 3 Al by 0.04 Å inwards on average.", "A learned potential (PET-OMat) gave DFT its first guess, and found no other low minimum by pushing the atoms around this vacancy. From the undistorted crystal, DFT reached the same energy.", "The remaining notes are on the crystal's structure and ground state.", "DFT often gives a metal weak moments that the real one lacks, so this one's may not be real."]}, "run_times": {"this_property": ["The learned potential PET-OMat, relaxations of a supercell with a vacancy (71 atoms, 1 defect position): 43 s on 16 vCPUs (AMD EPYC).", "r²SCAN relaxation in a fixed cell, 3 runs (8 k-points, spin-polarised): from 3.9 min (72 atoms, 5 steps) to 9.7 min (71 atoms, 4 steps) on 16 vCPUs, summing to 19 min.", "r²SCAN single point, 4 runs (spin-polarised): from 65 s (72 atoms, 8 k-points) to 53 min (71 atoms, 64 k-points) on 16 vCPUs (Intel Xeon), summing to 63 min.", "Together these used 22 vCPU-hours.", "Its runs, timed or not, include those on the perfect crystal, but not any shared ones behind its element's energy."]}}